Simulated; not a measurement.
{"formula": "RbInS2", "space_group": "C2/c", "property": "relaxed structure and ground state", "method": {"name": "r²SCAN", "program": "VASP 6.6.1", "in_general": "The crystal is relaxed with density functional theory in VASP, a plane-wave PAW code, using r²SCAN, a meta-GGA functional, with spin. DFT starts from a learned potential's guess (PET-MAD or PET-OMat) where that lies near the starting structure, and from the starting structure too where the guess goes far. A few collinear magnetic orders are tried wherever a moment survives, and the relaxation keeps the starting symmetry unless such an order lowers it. All this is at 0 K, for perfectly ordered crystals, without zero-point energy, spin–orbit coupling, a Hubbard U or long-range dispersion forces. VASP gives the energies, forces and stresses, and our own optimiser moves the atoms and the cell, with the stress corrected for the finite cutoff."}, "structure": {"cell": {"a": 11.181, "b": 11.181, "c": 15.715, "beta": 100.26}, "sites": [["Rb", "8f", 0.0349, 0.1874, 0.3873], ["Rb", "8f", 0.2157, 0.4381, 0.1127], ["In", "8f", 0.1017, 0.1886, 0.6601], ["In", "8f", 0.1464, 0.4367, 0.8402], ["S", "4e", 0, 0.4296, 0.25], ["S", "4e", 0, 0.9452, 0.25], ["S", "8f", 0.0462, 0.3129, 0.9374], ["S", "8f", 0.204, 0.0632, 0.5647], ["S", "8f", 0.242, 0.1876, 0.2495]], "relaxed_in": "r²SCAN", "starting_structure": "a measured one from the Crystallography Open Database", "before_relaxation": {"space_group": "C2/c", "cell": {"a": 11.065, "b": 11.064, "c": 15.58, "beta": 100.24}, "sites": [["Rb", "8f", 0.0349, 0.1875, 0.3878], ["Rb", "8f", 0.2155, 0.4381, 0.1122], ["In", "8f", 0.1018, 0.1883, 0.6598], ["In", "8f", 0.1467, 0.4367, 0.8404], ["S", "4e", 0, 0.4285, 0.25], ["S", "4e", 0, 0.9464, 0.25], ["S", "8f", 0.0467, 0.3128, 0.938], ["S", "8f", 0.2034, 0.0625, 0.5638], ["S", "8f", 0.2412, 0.1878, 0.2498]]}}, "values": {"volume_Å3_per_atom": 30.21, "density_g_per_cm3": 3.63, "formation_energy_eV_per_atom": -1.179, "cohesive_energy_eV_per_atom": 3.43, "band_gap_eV": 2.68, "least_direct_gap_eV": 2.68, "magnetic_order": "none"}, "measured": ["Measured at an unlisted temperature: a = 11.065 Å, b = 11.064 Å, c = 15.580 Å and β = 100.24° (Huang et al., Journal of Solid State Chemistry 178, 2128, 2005; COD 1535651). The relaxed volume is 3.0% larger. In the measured cell, the relaxed fractional coordinates put every atom within 0.02 Å of its measured place."], "notes_on_the_results": {"notes": ["Relaxed RbInS₂: space group C2/c, 32 atoms in the primitive cell, 30.21 Å³ per atom, 3.63 g/cm³", "Neighbours: Rb1 has 8 S (6 at 3.36 to 3.44 and 2 at 4.01 to 4.03 Å) and 2 Rb at 3.94 and 3.96 Å. Rb2 has 8 S (6 at 3.36 to 3.51 and 2 at 4.01 to 4.04 Å), 2 Rb at 3.94 and 3.96 Å and 2 In at 4.04 Å. In1 and In2 have 4 S at 2.47 to 2.48 Å [InS₄ tetrahedron]. S1, S2 and S5 have 2 In at 2.47 Å (105° apart) and 4 Rb at 3.44 to 3.51 Å. S3 and S4 have 2 In at 2.47 to 2.48 Å (105 to 107° apart) and 4 Rb (2 at 3.36 to 3.38 and 2 at 4.01 to 4.04 Å). The shortest In–In distance is 3.92 Å.", "Formation energy: −1.179 eV per atom, from bcc Rb (space group Im-3m), tetragonal In (space group I4/mmm) and orthorhombic S₈ (space group Fddd).", "Magnetism: no moments survive from a start with parallel spins.", "Band gap (r²SCAN): 2.68 eV, direct, at Γ."]}, "run_times": {"this_calculation": ["The learned potential PET-MAD, first guess at the structure, which DFT may not use (32 atoms): 13 s on 4 vCPUs (AMD EPYC).", "VASP, r²SCAN single point, 2 runs (32 atoms): 15 min (24 k-points) and 42 min (9 k-points, spin-polarised, light settings) on 16 vCPUs (AMD EPYC).", "The learned potential PET-OMat, finite-difference Hessian to precondition DFT's relaxation (32 atoms): 13 s on 4 vCPUs (Intel Xeon).", "VASP, r²SCAN relaxation (32 atoms, 9 k-points, 3 steps): 33 min on 16 vCPUs (AMD EPYC).", "VASP, r²SCAN single point with band energies (32 atoms, 12 k-points, bands at 70 k-points): 1.7 h on 16 vCPUs (AMD EPYC).", "Together these used 51 vCPU-hours."]}}